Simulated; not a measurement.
{"material": "ZrO2 with Sr on 6.25% of the cation sites and compensating vacancies on 3.12% of the O sites, as a (001) film at 0% biaxial strain", "series": ["ZrO2 with n Sr on cation sites and n anion vacancies, in a cell of 32 formula units, as a (001) film at 0% strain: the number n changes", "Fluorite oxides with 2 Sr on cation sites and 2 anion vacancies, in a cell of 32 formula units, as a (001) film at 0% strain: the host changes", "ZrO2 with 2 X on cation sites and 2 anion vacancies, in a cell of 32 formula units, as a (001) film at 0% strain: the element X changes", "ZrO2 with 2 Sr on cation sites and 2 anion vacancies, in a cell of 32 formula units, as a (001) film: the strain changes"], "method": "Plane-wave PAW DFT in our DFT code, with static nuclei, in a neutral periodic cell of 32 formula units, Zr30Sr2O62. Structures were searched with the learned potential PET-MAD, which also proposed the steps, and relaxed on r²SCAN+rVV10's forces at the k-point (¼, ¼, ¼). Values in r²SCAN, PBEsol and LDA are each relaxed again in that functional, on its own lattice, and HSE06's are single points on the r²SCAN+rVV10 structures. Energies, gaps and charges are taken on four k-points that include Γ, after a search for lower electronic states, which also tries spin in the main method, and in the others if the gap is narrow. A gap is between the last filled and the first empty level there, a defect's included. The smooth cutoff is centred at 570 eV, or 510 eV in HSE06. The film is a bulk cell with no surfaces, whose plane is held at this strain from the same composition's stress-free polar phase (positive is tensile). It can stretch and shear out of that plane. The polar phase's long axis is a, its polar and spacer layers alternate along b, and its polar axis is c. Space groups are those of the pure oxides. Each phase was tested for a plateau by relaxing its atoms further, towards 0.001 eV/Å, and then its cell if they moved, and any fall of over 0.5 meV per formula unit was kept. The cations are in one fixed quasi-random arrangement. Coordinations are Hoppe's effective ones, with their weighted bond lengths. PET-MAD tried each compensating vacancy or guest anion on each site in turn, separately in each stress-free phase. With several such vacancies that reaches only a few of their arrangements, so a phase's lowest one may lie several to tens of meV per formula unit under the one that is given. The search for the tetragonal phase leans against forms in which Hf and Zr lose their eighth bond, and of two searches for a sevenfold phase, one that keeps it whole is preferred to one that half collapses. Each rival phase is clamped to the same plane, in the lowest of the orientations that fit it best. The polar phase has the film's named orientation, and is listed again in its own lowest one, which is the fair match for its rivals. Lattices are in the first one's axes. The orientations that are tried follow the pure phase's shape and symmetry, so with dopants or vacancies an untried one can lie lower. The other methods keep the main one's orientations, which needn't be their lowest, as the functionals differ in how far they favour a denser one. A phase that wasn't found may last in an orientation that fits less well. Two cells' levels are lined up by the mean electrostatic potential at their O atoms. There is no vibrational, surface or interface energy.", "known_errors": ["The checks against measurements give mean differences, for r²SCAN+rVV10 unless another method is named. Our marks were set beforehand. A value's is in brackets, and changes between compositions or stresses have to be within 50% of their size, with 80% going the right way.", "The polar phase's lattice constants, against measured ones of HfO2 with Ce, Y or Zr and of ZrO2: 0.6% off on 16 values (mark 1%). This met our marks.", "The HSE06 gap, against a film of Hf0.5Zr0.5O2: 6% too high on 1 value (mark 10%). This met our marks.", "The tetragonal phase's energy over the monoclinic's at 0 K, against the heats of that change in hot HfO2 and ZrO2: 28% too high on 2 values (mark 30%); the change is 98% off. This missed our marks.", "Whether the dopants with which one lab found a high remanent polarisation (Y, La, Sr, Ba, Nd, Sm and Er) favour polar over monoclinic HfO2, at 6.25%, more than those with a low one (Al, Ga, In, Mg, Co and Ni): 42 of 42 pairs go the right way. This met our marks. The order within either group wasn't tested.", "Which way HfO2's phases move with more Y, Sr, Ba, Mg or Ce, against experiment: 5 of 6 go the right way. This met our marks. The wrong one is Mg's.", "Other dopants weren't checked, nor the effects of vacancies or strain.", "VASP's r²SCAN+rVV10 differs by 6% on 23 energies (of 36 meV per formula unit on average).", "In undoped crystals, on 33 energies (of 47 meV per formula unit on average), the differences from the RPA are 6% for r²SCAN+rVV10, 33% for r²SCAN, 13% for PBEsol, 35% for LDA and 50% for HSE06.", "A doped cell's stress-free phases are searched twice, the second time harder. So a lower form may remain.", "Another quasi-random arrangement of the dopants changed 84 energies between phases by 24% on average, and 28 meV per formula unit at most."], "doubts": ["Some of these results are doubtful; see the notes after them."], "energy_over_the_polar_phase_meV_per_formula_unit": {"monoclinic (P2₁/c)": {"r²SCAN+rVV10": 9.2, "r²SCAN": -3.9, "PBEsol": -8.8, "LDA": 3.2, "HSE06": -14.3, "methods_agree_on_the_sign": "no"}, "antipolar orthorhombic (Pbca)": {"r²SCAN+rVV10": -23.0, "r²SCAN": -20.8, "PBEsol": -21.3, "LDA": -22.7, "HSE06": -19.6, "methods_agree_on_the_sign": "yes"}, "tetragonal (P4₂/nmc)": {"r²SCAN+rVV10": -0.9, "r²SCAN": 0.5, "PBEsol": -2.6, "LDA": -13.9, "HSE06": -0.8, "methods_agree_on_the_sign": "too close to tell"}, "best-oriented polar": {"r²SCAN+rVV10": 0.0, "r²SCAN": 0.0, "PBEsol": 0.0, "LDA": 0.0, "HSE06": 0.0, "methods_agree_on_the_sign": "too close to tell"}}, "lowest_of_these": {"r²SCAN+rVV10": "antipolar", "r²SCAN": "antipolar", "PBEsol": "antipolar", "LDA": "antipolar", "HSE06": "antipolar"}, "changes": {"from": "ZrO2 with Sr on 6.25% of the cation sites and compensating vacancies on 3.12% of the O sites, stress-free", "the monoclinic (P2₁/c) phase's energy over that of the polar phase in the film's named orientation, in meV per formula unit": {"r²SCAN+rVV10": 7.6, "r²SCAN": 10.5, "PBEsol": 8.4, "LDA": 7.0, "HSE06": 14.8, "methods_agree_on_the_sign": "yes"}, "the antipolar orthorhombic (Pbca) phase's energy over that of the polar phase in the film's named orientation, in meV per formula unit": {"r²SCAN+rVV10": -1.0, "r²SCAN": -0.9, "PBEsol": -1.8, "HSE06": -0.5, "methods_agree_on_the_sign": "too close to tell among these, but there is no value in LDA", "note": "The other case's record lists a doubt on this."}, "the tetragonal (P4₂/nmc) phase's energy over that of the polar phase in the film's named orientation, in meV per formula unit": {"r²SCAN+rVV10": 12.7, "r²SCAN": 8.2, "PBEsol": 11.7, "LDA": 20.2, "HSE06": 7.6, "methods_agree_on_the_sign": "yes"}, "the polar phase's gap, in eV": {"r²SCAN+rVV10": 0.0, "r²SCAN": 0.0, "PBEsol": 0.0, "LDA": 0.0, "HSE06": 0.0, "methods_agree_on_the_sign": "too close to tell"}, "the polar phase's last filled and first empty levels, in eV": {"HSE06": [0.0, 0.0]}}, "phases": {"polar orthorhombic (Pca2₁)": {"search": "PET-MAD relaxed 17 starts, of which 17 kept this phase, and r²SCAN+rVV10 refined 1.", "r²SCAN+rVV10": {"a_b_c_A": [5.293, 5.067, 5.134], "volume_per_cation_site_A3": 34.42, "by_element": {"Sr": {"coordination": 6.2, "bond_A": 2.455, "bader_charge_e": 1.6}, "Zr": {"coordination": 6.5, "bond_A": 2.139, "bader_charge_e": 2.68}, "O": {"coordination": 3.3, "bond_A": 2.142, "bader_charge_e": -1.35}}, "mean_anion_shifts_from_fluorite_A": {"tetragonal_along_a": 0.347, "polar_along_c": 0.275, "antipolar_along_c": 0.273}, "mean_stress_in_the_plane_GPa": 0.0, "rms_shift_from_the_pure_phase_A": 0.15}, "r²SCAN": {"a_b_c_A": [5.31, 5.079, 5.149]}, "PBEsol": {"a_b_c_A": [5.279, 5.056, 5.122]}, "LDA": {"a_b_c_A": [5.233, 5.022, 5.081]}, "gap_eV": {"r²SCAN+rVV10": 3.94, "r²SCAN": 3.99, "PBEsol": 3.49, "LDA": 3.46, "HSE06": 5.04}, "lowest_sites_found": [{"what": "anion vacancy", "bonded_sites": ["Sr", "Zr", "Zr"], "nearest_dopant_A": 2.0, "nearest_vacancy_A": 7.0}, {"what": "anion vacancy", "bonded_sites": ["Sr", "Zr", "Zr"], "nearest_dopant_A": 2.0, "nearest_vacancy_A": 7.0}]}, "monoclinic (P2₁/c)": {"search": "PET-MAD relaxed 20 starts, of which 20 kept this phase, and r²SCAN+rVV10 refined 2.", "r²SCAN+rVV10": {"a_b_c_A": [5.293, 5.067, 5.313], "angles_deg": [97.8, 90.1, 90.0], "volume_per_cation_site_A3": 35.3, "by_element": {"Sr": {"coordination": 5.7, "bond_A": 2.392, "bader_charge_e": 1.59}, "Zr": {"coordination": 6.5, "bond_A": 2.135, "bader_charge_e": 2.67}, "O": {"coordination": 3.3, "bond_A": 2.14, "bader_charge_e": -1.34}}, "mean_stress_in_the_plane_GPa": -0.9}, "r²SCAN": {"a_b_c_A": [5.31, 5.079, 5.346], "angles_deg": [98.0, 90.1, 90.0]}, "PBEsol": {"a_b_c_A": [5.279, 5.056, 5.318], "angles_deg": [98.2, 90.1, 90.0]}, "LDA": {"a_b_c_A": [5.233, 5.022, 5.266], "angles_deg": [98.1, 90.1, 90.0]}, "gap_eV": {"r²SCAN+rVV10": 3.73, "r²SCAN": 3.81, "PBEsol": 3.36, "LDA": 3.29, "HSE06": 4.86}, "last_filled_and_first_empty_levels'_shifts_from_the_polar_phase_eV": {"HSE06": [-0.06, -0.23]}, "lowest_sites_found": [{"what": "anion vacancy", "bonded_sites": ["Sr", "Zr", "Zr"], "nearest_dopant_A": 2.0, "nearest_vacancy_A": 4.7}, {"what": "anion vacancy", "bonded_sites": ["Sr", "Zr", "Zr"], "nearest_dopant_A": 2.1, "nearest_vacancy_A": 4.7}]}, "antipolar orthorhombic (Pbca)": {"search": "PET-MAD relaxed 19 starts, of which 18 kept this phase, and r²SCAN+rVV10 refined 1.", "r²SCAN+rVV10": {"a_b_c_A": [5.293, 5.067, 5.149], "angles_deg": [90.0, 88.6, 90.0], "volume_per_cation_site_A3": 34.51, "by_element": {"Sr": {"coordination": 7.1, "bond_A": 2.523, "bader_charge_e": 1.61}, "Zr": {"coordination": 6.6, "bond_A": 2.143, "bader_charge_e": 2.68}, "O": {"coordination": 3.3, "bond_A": 2.145, "bader_charge_e": -1.35}}, "mean_stress_in_the_plane_GPa": 2.0}, "r²SCAN": {"a_b_c_A": [5.31, 5.079, 5.162], "angles_deg": [90.0, 88.6, 90.0]}, "PBEsol": {"a_b_c_A": [5.279, 5.056, 5.137], "angles_deg": [90.0, 88.5, 90.0]}, "LDA": {"a_b_c_A": [5.233, 5.022, 5.095], "angles_deg": [90.0, 88.6, 90.0]}, "gap_eV": {"r²SCAN+rVV10": 4.15, "r²SCAN": 4.16, "PBEsol": 3.64, "LDA": 3.64, "HSE06": 5.27}, "last_filled_and_first_empty_levels'_shifts_from_the_polar_phase_eV": {"HSE06": [-0.07, 0.16]}, "lowest_sites_found": [{"what": "anion vacancy", "bonded_sites": ["Zr", "Zr", "Zr"], "nearest_dopant_A": 3.7, "nearest_vacancy_A": 5.3}, {"what": "anion vacancy", "bonded_sites": ["Zr", "Zr", "Zr"], "nearest_dopant_A": 3.7, "nearest_vacancy_A": 5.3}]}, "tetragonal (P4₂/nmc)": {"search": "PET-MAD relaxed 25 starts, of which 25 kept this phase, and r²SCAN+rVV10 refined 4.", "r²SCAN+rVV10": {"a_b_c_A": [5.293, 5.067, 5.13], "angles_deg": [90.9, 88.8, 90.0], "volume_per_cation_site_A3": 34.38, "by_element": {"Sr": {"coordination": 7.7, "bond_A": 2.481, "bader_charge_e": 1.6}, "Zr": {"coordination": 6.5, "bond_A": 2.144, "bader_charge_e": 2.69}, "O": {"coordination": 3.3, "bond_A": 2.152, "bader_charge_e": -1.35}}, "mean_stress_in_the_plane_GPa": 0.7, "rms_shift_from_the_pure_phase_A": 0.27, "share_of_Hf_and_Zr_with_eight_bonds_of_those_that_vacancies_allow": 0.44}, "r²SCAN": {"a_b_c_A": [5.31, 5.079, 5.146], "angles_deg": [91.0, 88.6, 90.0]}, "PBEsol": {"a_b_c_A": [5.279, 5.056, 5.12], "angles_deg": [91.1, 88.7, 90.0]}, "LDA": {"a_b_c_A": [5.233, 5.022, 5.057], "angles_deg": [90.4, 89.6, 90.0]}, "gap_eV": {"r²SCAN+rVV10": 4.42, "r²SCAN": 4.41, "PBEsol": 3.89, "LDA": 4.03, "HSE06": 5.54}, "last_filled_and_first_empty_levels'_shifts_from_the_polar_phase_eV": {"HSE06": [-0.09, 0.41]}, "lowest_sites_found": [{"what": "anion vacancy", "bonded_sites": ["Zr", "Zr", "Zr", "Zr"], "nearest_dopant_A": 4.1, "nearest_vacancy_A": 5.4}, {"what": "anion vacancy", "bonded_sites": ["Zr", "Zr", "Zr", "Zr"], "nearest_dopant_A": 4.1, "nearest_vacancy_A": 5.4}]}, "best-oriented polar": {"search": "PET-MAD relaxed 18 starts, of which 18 kept this phase, and r²SCAN+rVV10 refined 2.", "r²SCAN+rVV10": {"a_b_c_A": [5.293, 5.067, 5.134], "volume_per_cation_site_A3": 34.42, "by_element": {"Sr": {"coordination": 6.2, "bond_A": 2.455, "bader_charge_e": 1.6}, "Zr": {"coordination": 6.5, "bond_A": 2.139, "bader_charge_e": 2.68}, "O": {"coordination": 3.3, "bond_A": 2.142, "bader_charge_e": -1.35}}, "mean_stress_in_the_plane_GPa": 0.0}, "r²SCAN": {"a_b_c_A": [5.31, 5.079, 5.149]}, "PBEsol": {"a_b_c_A": [5.279, 5.056, 5.122]}, "LDA": {"a_b_c_A": [5.233, 5.022, 5.081]}, "gap_eV": {"r²SCAN+rVV10": 3.94, "r²SCAN": 3.99, "PBEsol": 3.49, "LDA": 3.46, "HSE06": 5.04}, "last_filled_and_first_empty_levels'_shifts_from_the_polar_phase_eV": {"HSE06": [0.0, 0.0]}}, "non-polar orthorhombic (Pbcn)": {"not_found": "It wasn't found without stress, so it wasn't tried as a film."}}, "r²SCAN+rVV10_structure_of_the_polar_phase": {"cell_A": [[10.587, 0.0, 0.0], [0.0, 10.133, 0.0], [-0.003, 0.005, 10.268]], "fractional_positions": {"Sr": "0.0011 0.9888 0.0025; 0.2492 0.4909 0.2474", "Zr": "0.0175 0.0110 0.4968; 0.9825 0.2453 0.2481; 0.9813 0.2449 0.7510; 0.0133 0.5170 0.0035; 0.0188 0.5072 0.4982; 0.9901 0.7399 0.2556; 0.9905 0.7325 0.7317; 0.2341 0.0164 0.2545; 0.2331 0.0057 0.7464; 0.2554 0.2326 0.9812; 0.2647 0.2392 0.5057; 0.2337 0.5088 0.7508; 0.2674 0.7455 0.9995; 0.2686 0.7435 0.4976; 0.5137 0.0132 0.0036; 0.5179 0.0082 0.5028; 0.5011 0.2368 0.2615; 0.4852 0.2433 0.7514; 0.5080 0.5093 0.9960; 0.5135 0.5139 0.4978; 0.4840 0.7461 0.2506; 0.4841 0.7434 0.7491; 0.7431 0.0107 0.2460; 0.7360 0.0120 0.7479; 0.7633 0.2461 0.9999; 0.7687 0.2430 0.5009; 0.7350 0.5109 0.2559; 0.7328 0.5105 0.7521; 0.7469 0.7377 0.0116; 0.7652 0.7455 0.5025", "O": "0.1443 0.1596 0.1314; 0.1174 0.1530 0.3768; 0.1318 0.1431 0.6239; 0.1207 0.1541 0.8660; 0.0496 0.4117 0.1736; 0.1770 0.4052 0.4566; 0.0631 0.4162 0.6903; 0.1871 0.4175 0.9450; 0.1210 0.6693 0.1151; 0.1170 0.6481 0.3798; 0.1358 0.6451 0.6225; 0.1123 0.6456 0.8688; 0.0711 0.9172 0.2209; 0.1918 0.9207 0.4458; 0.0627 0.9106 0.6863; 0.1925 0.9034 0.9169; 0.3869 0.1388 0.1247; 0.3723 0.1114 0.3752; 0.3874 0.1086 0.6253; 0.3666 0.1013 0.8730; 0.4210 0.3512 0.4159; 0.3153 0.3380 0.6870; 0.4263 0.3427 0.9281; 0.3920 0.6246 0.1167; 0.3780 0.6200 0.3809; 0.3825 0.6049 0.6266; 0.3633 0.6105 0.8726; 0.3262 0.8607 0.1702; 0.4337 0.8512 0.4236; 0.3217 0.8417 0.6758; 0.4448 0.8452 0.9254; 0.6357 0.1428 0.1278; 0.6235 0.1404 0.3788; 0.6350 0.1480 0.6271; 0.6107 0.1431 0.8790; 0.5365 0.4094 0.1758; 0.6721 0.4035 0.4236; 0.5665 0.4121 0.6800; 0.6790 0.4143 0.9285; 0.6308 0.6373 0.1310; 0.6185 0.6476 0.3779; 0.6346 0.6443 0.6275; 0.6120 0.6450 0.8771; 0.5802 0.9048 0.1709; 0.6865 0.9086 0.4243; 0.5715 0.9084 0.6752; 0.7025 0.9131 0.9286; 0.8762 0.1226 0.1306; 0.8689 0.1055 0.3771; 0.8850 0.1091 0.6231; 0.8560 0.1232 0.8673; 0.8020 0.3460 0.1798; 0.9266 0.3459 0.4252; 0.8144 0.3467 0.6741; 0.9245 0.3577 0.9228; 0.8754 0.6082 0.1263; 0.8644 0.6093 0.3755; 0.8825 0.6026 0.6246; 0.8672 0.6464 0.8788; 0.8345 0.8524 0.1596; 0.9346 0.8379 0.4407; 0.8210 0.8433 0.6838"}}, "notes_on_the_results": {"doubts": ["The cell that is listed as tetragonal is so only on average. It has distorted with the cell's own period, and only 44% of the Hf and Zr that could have eight bonds keep them. An undistorted tetragonal phase would lie higher."]}, "run_times": ["one phase's search with PET-MAD, and its r²SCAN+rVV10 relaxations in our DFT code, 5 runs (94 atoms): 1,085 to 2,612 s each on 4 vCPUs (AMD EPYC).", "one phase's search with PET-MAD, and its r²SCAN+rVV10 relaxations in our DFT code, 5 runs (94 atoms): 1,723 to 3,641 s each on 8 vCPUs (AMD EPYC).", "tighter r²SCAN+rVV10 relaxations of the phases in our DFT code, 6 runs (94 atoms): 46 to 79 s each on 8 vCPUs (AMD EPYC, AMD EPYC 9755).", "one phase's r²SCAN+rVV10 relaxations in our DFT code as a clamped film, with starts and steps from PET-MAD, 5 runs (94 atoms): 112 to 437 s each on 8 vCPUs (AMD EPYC, AMD EPYC 9755).", "r²SCAN+rVV10 single points in our DFT code, with a search for lower electronic states and Bader charges (94 atoms): 1,792 s on 8 vCPUs (AMD EPYC 9755).", "the phases, bands and saddle relaxed again in r²SCAN, in our DFT code, with steps from PET-MAD (94 atoms): 729 s on 8 vCPUs (AMD EPYC 9755).", "tighter r²SCAN relaxations of the phases in our DFT code (94 atoms): 270 s on 8 vCPUs (AMD EPYC 9755).", "r²SCAN single points in our DFT code, with a search for lower electronic states (94 atoms): 574 s on 8 vCPUs (AMD EPYC 9755).", "the phases, bands and saddle relaxed again in PBEsol, in our DFT code, with steps from PET-MAD (94 atoms): 567 s on 8 vCPUs (AMD EPYC 9755).", "tighter PBEsol relaxations of the phases in our DFT code (94 atoms): 246 s on 8 vCPUs (AMD EPYC 9755).", "PBEsol single points in our DFT code, with a search for lower electronic states (94 atoms): 187 s on 8 vCPUs (AMD EPYC 9755).", "the phases, bands and saddle relaxed again in LDA, in our DFT code, with steps from PET-MAD (94 atoms): 879 s on 8 vCPUs (AMD EPYC 9755).", "tighter LDA relaxations of the phases in our DFT code (94 atoms): 215 s on 8 vCPUs (AMD EPYC 9755).", "LDA single points in our DFT code, with a search for lower electronic states (94 atoms): 123 s on 8 vCPUs (AMD EPYC 9755).", "HSE06 single points in our DFT code, with a search for lower electronic states (94 atoms): 52 s on one H100."]}